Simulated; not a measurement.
{"formula": "Bi2SnTe4", "space_group": "R-3m", "property": "phonon spectrum", "method": {"name": "harmonic phonons by finite displacements in r²SCAN+rVV10", "program": "The DFT code for the forces and phonopy 4.13 for the interpolation, with our own scripts for the force constants and sums", "known_error": "In our tests of r²SCAN on insulators without moments, the highest optical frequency at Γ, without any longitudinal shift, was typically 1.3% from the measured one (91 crystals) and the entropy at 298 K 1.2% (62), with nine in ten within about 6 and 4%, but one soft polar mode was 30% too low."}, "notes": ["The force constants are from frozen waves at 4 distinct wavevectors, on a superlattice that is at least 8 Å across.", "The LO–TO splitting is from Born charges and ε∞ found by perturbation theory with r²SCAN.", "The sums over the modes are given whether or not the crystal survives to each temperature, and leave out anharmonicity and thermal expansion.", "An instability between the calculated wavevectors could be missed, as could a weak one to a uniform strain.", "The Debye temperature is that of a Debye spectrum with the same mean frequency, and can lie far from the usual one, which rests on the sound waves.", "The dispersion's lines are in the reciprocal axes of the conventional cell, and run from Γ up to the wave that doubles the primitive cell. A point with * is interpolated, which is least sure for the lowest branches, and can make a real mode imaginary. At ζ = 0 the longitudinal modes have their shift for that direction. On a superlattice under 10 Å across, a low mode with * can be off by half or more, as one was in our test of HfVGe.", "Wavevectors q are in the reciprocal axes of the conventional cell.", "The vibrations are calculated without spin–orbit coupling, which can shift them with such heavy atoms.", "The remaining notes are on the crystal's structure and ground state.", "Without spin–orbit coupling, the gap in r²SCAN+rVV10 of a compound of Pb, Bi or Po can be far wider than the real one, as it is in PbTe and Bi₂Te₃.", "With spin–orbit coupling a gap in r²SCAN+rVV10 is usually too narrow, so it needn't be nearer the real one than the gap without."], "caution": "Some of these results are doubtful; see the notes after them.", "structure": {"cell": {"a": 4.416, "c": 42.382}, "sites": [["Bi", "6c", 0, 0, 0.4253], ["Sn", "3a", 0, 0, 0], ["Te", "6c", 0, 0, 0.132], ["Te", "6c", 0, 0, 0.2897]], "relaxed_in": "r²SCAN+rVV10", "starting_structure": "a calculated one from the Materials Project"}, "values": {"has_imaginary_modes": false, "highest_frequency_cm-1": 144, "optical_frequencies_at_gamma_cm-1": [29, 29, 45, 50, 50, 59, 59, 79, 94, 94, 106, 106, 106, 106, 113, 117, 141, 143], "frequencies_at_zone_boundary_cm-1": {"q = (0, 0, 3/2)": [13, 13, 20, 26, 26, 38, 54, 54, 67, 67, 84, 91, 91, 103, 103, 109, 109, 113, 138, 141, 144], "q = (1/2, 0, 1/2)": [32, 35, 44, 44, 55, 62, 62, 64, 72, 79, 81, 90, 95, 99, 100, 103, 103, 109, 110, 126, 130], "q = (0, 1/2, 1)": [33, 37, 42, 42, 55, 62, 63, 63, 76, 77, 81, 84, 97, 100, 101, 104, 104, 108, 110, 124, 131]}, "dispersion_cm-1": {"(ζ, 0, 0)": {"ζ = 0": [0, 0, 0, 29, 29, 45, 50, 55, 59, 79, 94, 94, 105, 106, 106, 106, 113, 117, 127, 141, 143], "ζ = 3/8*": [36, 37, 42, 43, 56, 60, 61, 70, 79, 81, 85, 89, 94, 96, 100, 101, 103, 109, 112, 127, 131], "ζ = 3/4*": [32, 37, 40, 42, 53, 56, 57, 70, 77, 80, 89, 93, 96, 98, 101, 102, 108, 118, 121, 127, 134], "ζ = 9/8*": [25, 27, 31, 31, 38, 43, 54, 60, 69, 80, 91, 96, 100, 102, 105, 106, 108, 115, 132, 137, 138], "ζ = 3/2": [33, 37, 42, 42, 55, 62, 63, 63, 76, 77, 81, 84, 97, 100, 101, 104, 104, 108, 110, 124, 131]}, "(ζ, ζ, 0)": {"ζ = 0": [0, 0, 0, 29, 29, 45, 50, 55, 59, 79, 94, 94, 105, 106, 106, 106, 113, 117, 127, 141, 143], "ζ = 1/6*": [36, 41, 42, 44, 52, 58, 59, 73, 75, 82, 87, 92, 96, 97, 98, 102, 109, 116, 121, 123, 127], "ζ = 1/4*": [40, 41, 47, 50, 55, 58, 62, 72, 80, 85, 89, 90, 93, 96, 98, 101, 102, 106, 111, 119, 120], "ζ = 1/3*": [40, 42, 48, 48, 54, 63, 63, 83, 83, 88, 89, 90, 92, 94, 96, 98, 100, 105, 107, 115, 115], "ζ = 1/2": [33, 37, 42, 42, 55, 62, 63, 63, 76, 77, 81, 84, 97, 100, 101, 104, 104, 108, 110, 124, 131]}, "(0, 0, ζ)": {"ζ = 0": [0, 0, 0, 29, 29, 45, 50, 50, 59, 59, 82, 94, 94, 106, 106, 106, 106, 113, 138, 141, 143], "ζ = 3/8*": [5, 5, 7, 28, 28, 44, 51, 51, 59, 59, 83, 94, 94, 105, 105, 107, 107, 113, 138, 141, 143], "ζ = 3/4*": [9, 9, 13, 27, 27, 42, 53, 53, 62, 62, 83, 93, 93, 104, 104, 108, 108, 113, 138, 141, 144], "ζ = 9/8*": [12, 12, 18, 26, 26, 39, 54, 54, 65, 65, 84, 91, 91, 103, 103, 109, 109, 113, 138, 141, 144], "ζ = 3/2": [13, 13, 20, 26, 26, 38, 54, 54, 67, 67, 84, 91, 91, 103, 103, 109, 109, 113, 138, 141, 144]}}, "density_of_states": {"bin_width_cm-1": 10, "percent_of_modes": [0, 0, 1, 8, 11, 9, 7, 7, 10, 16, 15, 6, 7, 3, 0]}, "mean_frequency_cm-1": 82, "mean_frequency_by_element_cm-1": {"Bi": 67, "Sn": 77, "Te": 90}, "debye_temperature_of_the_mean_frequency_K": 156, "widest_gap_cm-1": 0, "zero_point_energy_meV_per_atom": 15.2, "vibrational_free_energy_meV_per_atom": {"50 K": 13, "100 K": 4, "200 K": -31, "298 K": -77, "600 K": -265, "1000 K": -574}, "vibrational_entropy_J_per_K_mol_atoms": {"50 K": 10.9, "100 K": 24.4, "200 K": 40.6, "298 K": 50.3, "600 K": 67.6, "1000 K": 80.3}, "isochoric_heat_capacity_J_per_K_mol_atoms": {"50 K": 16.0, "100 K": 22.0, "200 K": 24.2, "298 K": 24.6, "600 K": 24.9, "1000 K": 24.9}, "isochoric_specific_heat_at_298_K_J_per_g_K": 0.164, "mean_on_site_force_constant_N_per_m": {"Bi": 69, "Sn": 46, "Te": 65}, "rms_displacement_along_one_axis_at_298_K_Å": {"Bi": 0.121, "Sn": 0.121, "Te": 0.106}, "rms_displacement_along_one_axis_at_0_K_Å": {"Bi": 0.039, "Sn": 0.045, "Te": 0.041}, "rms_displacement_by_axis_at_298_K_Å": {"Bi": {"c": 0.133, "perpendicular to c": 0.114}, "Sn": {"c": 0.131, "perpendicular to c": 0.116}, "Te": {"c": 0.114, "perpendicular to c": 0.102}}}, "measured": ["Measured: Debye temperature 184 K (single crystal, calorimetric, T^3 term of low-temperature heat capacity).", "Measured: highest zone-centre phonon 131 cm⁻¹ (single crystal, Raman at 514 nm)."], "ground_state": {"method": "r²SCAN+rVV10", "program": "dft", "energy_above_hull_meV_per_atom": 0, "magnetic_order": "none"}, "notes_on_the_results": {"notes": ["The optical frequencies at Γ are without the shift of the longitudinal modes, which takes none above the highest.", "The zone's boundary is listed only where a wave doubles the cell. The softest mode there has 48% of its kinetic energy on Bi, 37% on Te and 15% on Sn, and moves the atoms mostly perpendicular to c.", "The spectrum has no gap wider than 6 cm⁻¹.", "The displacements are rough, since they rest on long waves that slide layers, chains or molecules past one another.", "The remaining notes are on the crystal's structure and ground state.", "Learned potentials relaxed some other structures of this formula and put them higher, and DFT didn't calculate them, so one may still be lower."]}, "run_times": {"this_property": ["r²SCAN+rVV10 single point (7 atoms, 392 k-points): 21 s on 4 vCPUs (AMD EPYC).", "r²SCAN+rVV10 single point, 28 runs: from 19 s (7 atoms, 392 k-points) to 66 s (14 atoms, 196 k-points) on 16 vCPUs (AMD EPYC), summing to 20 min.", "r²SCAN DFPT permittivity and Born charges with their ground state (7 atoms, 169 k-points, 289-point k-mesh for the density and further k-points of its own for the field's response): 11 min on 4 vCPUs (Intel Xeon Platinum 8488C).", "phonopy, phonon spectrum and thermal properties from given force constants (7 atoms): 3 s on 4 vCPUs (AMD EPYC).", "phonopy, phonon density of states from given force constants (7 atoms): 2 s on 4 vCPUs (AMD EPYC).", "phonopy, phonon dispersion from given force constants (7 atoms): 2 s on 4 vCPUs (AMD EPYC).", "Together these used 6.0 vCPU-hours."]}}